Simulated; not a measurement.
{"formula": "Ba2Ca7", "space_group": "P-31m", "property": "electric field gradients and quadrupole couplings", "method": {"name": "r²SCAN", "program": "dft", "known_error": "In our tests on 74 crystals, none a known magnet or with a U, 83 quadrupole couplings lay typically 10% from the measured ones, but small ones can be far off, and in four salts with nearly degenerate d orbitals Fe's Mössbauer splittings were mostly 1.6 to 3 times too large."}, "notes": ["The gradients are for atoms at rest. Vzz is the tensor's principal value of largest size. A coupling is the size of eQVzz/h, for the isotope's tabulated quadrupole moment Q (Stone, IAEA, INDC(NDS)-0833, 2021). A site's number counts its element's sites in the structure's order."], "caution": "Some of these results are doubtful; see the notes after them.", "values": {"sites": {"Ba": {"Vzz_1e21_V_per_m2": -5.57, "asymmetry": 0.0, "Vzz_axis": "along c", "isotope": "137Ba", "quadrupole_coupling_size_MHz": 31.8, "highest_NQR_line_MHz": 15.9}, "Ca1": {"Vzz_1e21_V_per_m2": null}, "Ca2": {"Vzz_1e21_V_per_m2": null}}}, "structure": {"cell": {"a": 7.027, "c": 10.003}, "sites": [["Ba", "2c", "1/3", "2/3", 0], ["Ca", "1a", 0, 0, 0], ["Ca", "6k", 0.3276, 0, 0.3411]], "relaxed_in": "r²SCAN", "starting_structure": "a calculated one from the Alexandria database"}, "ground_state": {"method": "r²SCAN", "program": "dft", "energy_above_hull_meV_per_atom": 33, "magnetic_order": "antiferromagnetic"}, "notes_on_the_results": {"notes": ["The run for the nuclei lost most of the crystal's weak moments, so its values aren't those of the magnetic state.", "In 10²¹ V/m², Vzz comes out as −0.82 (asymmetry 0.00) at Ca1 and +0.23 (asymmetry 0.41) at Ca2. That isn't given as a value, since it changes much with the k-points.", "At Ba, a coarser mesh of k-points changes the gradient by 17%.", "The remaining notes are on the crystal's structure and ground state.", "DFT often gives a metal weak moments that the real one lacks, so this one's may not be real."]}, "run_times": {"this_property": ["r²SCAN single point with electric field gradients, 2 runs (18 atoms, spin-polarised): 2.8 min (294 k-points) and 10 min (96 k-points) on 16 vCPUs (AMD EPYC)."]}}